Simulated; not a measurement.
{"formula": "Sr2Mg3Cu2", "space_group": "C2/m", "property": "optical response and colour of a metal", "method": {"name": "r²SCAN", "program": "dft", "known_error": "In our tests on 21 metals, its reflectance near 633 nm missed the measured one by 4 percentage points in the median, but by 19 to 28 in copper, TiN and AuAl₂, and in an earlier test by 38 in VN."}, "notes": ["The spectrum is that of independent particles, without local fields or spin–orbit coupling. The free electrons' damping isn't calculated, but taken as 0.1 eV. The transitions between bands are smeared by 0.1 eV, and their lifetimes, which would smooth peaks and dips, are left out.", "A reflectance is a flat surface's at normal incidence, and the colour is that of its mirror reflection in daylight. They and ε are means over polarisations. The film is free-standing and has that mean ε, and the sunlight is AM1.5G. The sphere is far smaller than the wavelength, and a value for a range is a mean over photon energy.", "r²SCAN puts the filled d bands of Cu too high, so any transitions from them begin too low, in a true metal by some tenths of an eV.", "The lowest plasmon is taken as the first energy at which ε₁ rises through zero with an ε₂ under 2, or under 5 if that zero is sharp. The strongest peak of energy loss can lie far higher. Over 8 eV ε₁ often grazes zero, so the plasmon can be many eV wide, and another zero could have counted. Its energy hasn't been tested against measurement."], "structure": {"cell": {"a": 11.353, "b": 4.404, "c": 8.01, "beta": 117.18}, "sites": [["Sr", "4i", 0.3623, 0, 0.2227], ["Mg", "2a", 0, 0, 0], ["Mg", "4i", 0.1468, 0, 0.4318], ["Cu", "4i", 0.364, 0, 0.7937]], "relaxed_in": "r²SCAN", "starting_structure": "a calculated one from the Alexandria database"}, "values": {"unscreened_plasma_energy_of_free_electrons_eV": 4.5, "least_unscreened_plasma_energy_over_polarisations_eV": 3.83, "polarisation_of_plasmon_and_onset": "in the direction in which the crystal conducts best", "lowest_plasmon_eV": 9.99, "interband_onset_eV": null, "reflectance_percent": {"450 nm": 64, "550 nm": 70, "633 nm": 70, "650 nm": 70}, "permittivity_at_633_nm": {"ε1": -12, "ε2": 11}, "interband_ε2": {"0.5 eV": 76, "0.75 eV": 64, "1 eV": 33, "1.25 eV": 20, "1.5 eV": 15, "2 eV": 11, "3 eV": 5.2, "5 eV": 2.2}, "plasmonic_quality_−ε1/ε2_at_633_nm": 1.1, "colour_CIELAB": {"L*": 87, "a*": -1, "b*": 4, "C*": 4}, "sunlight_absorbed_by_an_opaque_piece_percent": 27, "daylight_through_a_10_nm_film_percent": 38, "width_of_hyperbolic_range_eV": 0.0, "absorption_of_a_small_sphere_in_water_um2_per_um3": {"400 to 700 nm": 28, "700 to 1350 nm": 4.9}, "mean_interband_ε2_from_800_to_2500_nm": 39}, "ground_state": {"method": "r²SCAN", "program": "dft", "energy_above_hull_meV_per_atom": 45, "magnetic_order": "none"}, "notes_on_the_results": {"notes": ["The free electrons' plasma energy is 4.50 eV (5.3 along b, 4.2 nearly perpendicular to the ab plane and 3.8 at 7° from a). The plasmon is given for light polarised in the direction in which the crystal conducts best. With the transitions between bands, the lowest plasmon lies at 9.99 eV, where that polarisation's ε₁ rises through zero and ε₂, with the free electrons' part, is 0.53.", "For light polarised in the direction in which the crystal conducts best, the ε₂ of the transitions between bands is already over 1 at 0.3 eV, the lowest energy that is looked at, so no onset is given. A clear window, in which it stays under 1 just above the plasmon, is looked for only where the plasmon lies under 5 eV.", "At 633 nm, by axis, ε is −16 + 9.5i along b, −16 + 14i at 44° from c and −5.9 + 10i at 17° from a. Depending on the polarisation, the reflectance runs from 59 to 79%, a contrast of 20 points.", "The absorption of a small sphere of it in water has no strong, clear peak between 0.5 and 5 eV, but rises to 165 μm² per μm³ by 5 eV. The sphere's plasmon needs ε₁ near −3.5 and a small ε₂."]}, "run_times": {"this_property": ["r²SCAN single point with independent-particle optics (7 atoms, 400 k-points, 200-point k-mesh for the optics, 105 bands, k·p interpolation between the k-points): 98 s on 4 vCPUs (AMD EPYC)."]}}